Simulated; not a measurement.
{"formula": "Ca2AgSbS4", "space_group": "Fmm2", "property": "Bader charges", "method": {"name": "r²SCAN, with Bader's analysis of the density", "program": "our DFT code", "known_error": "In our tests on over 100 crystals, our DFT code's and VASP's mean charges of an element differed by 0.01 e in the median, and by about 0.3 e at most, in perchlorates, where our DFT code's match a calculation with all the electrons."}, "notes": ["Sites are numbered by element in the order of the structure's list, and are given only where an element's atoms differ by 0.05 e or more.", "A Bader charge is not an oxidation state: in a salt it's usually smaller, and in an alloy it also counts how the atoms share the space.", "Our own script averages the atoms' charges, and gives any maximum of the density on a bond between two like atoms of a non-metal or metalloid to those atoms.", "The values leave out spin–orbit coupling.", "The remaining notes are on the crystal's structure and ground state.", "r²SCAN puts Cu's and Ag's filled d levels too high, so such a compound's gap is typically 0.6 to 1.1 eV too narrow, and can close."], "values": {"mean_charges_e": {"Ag": 0.45, "Ca": 1.53, "Sb": 1.22, "S": -1.18}, "charges_of_unlike_sites_e": {"S1": -1.31, "S2": -1.06}, "mean_basin_volumes_Å3": {"Ag": 20.6, "Ca": 13.3, "Sb": 21.4, "S": 28.6}}, "structure": {"cell": {"a": 7.994, "b": 11.362, "c": 8.059}, "sites": [["Ag", "4a", 0, 0, 0], ["Ca", "8b", 0.25, 0.25, 0.2162], ["Sb", "4a", 0, 0, 0.4883], ["S", "8c", 0, 0.2444, 0.4684], ["S", "8d", 0.2283, 0, 0.6943]], "relaxed_in": "r²SCAN", "starting_structure": "a calculated one from the Alexandria database"}, "ground_state": {"method": "r²SCAN", "program": "our DFT code", "energy_above_hull_meV_per_atom": 13, "magnetic_order": "none"}, "run_times": {"this_property": ["Our DFT code, r²SCAN single point with Bader charges (8 atoms, 200 k-points): 17 s on 4 vCPUs (AMD EPYC)."]}}